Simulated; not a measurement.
{"formula": "CsAlThSe4", "space_group": "P2_1/m", "property": "orbital make-up of the electronic states", "method": {"name": "r²SCAN+rVV10, with Löwdin's projections of the states", "program": "our DFT code", "known_error": "In our tests on 61 crystals, our DFT code and VASP agreed within 0.05 eV on a centre and 1 point on a share nine times in ten, but another choice of orbitals often changes a share by 10 to 60% of itself, and typically moves a centre by 0.1 eV, or by 0.3 for an early metal's d and 0.7 for a metal's p."}, "notes": ["Our DFT code projects the states on free atoms' orbitals, made orthogonal by Löwdin's method, and our own script averages over energy, so counts and shares are approximate.", "A shell's centre is the mean energy of the middle 80% of its filled states, over all its element's atoms, and its marks are the means around their 10% and 90% points. Its count includes its share of the bonds, so a formally empty shell has one too.", "Energies are from the valence-band top, and states are counted down to −12 eV, or −17 for Cs 5p, Al 3p, Th 6d and Se 4p. A shell may have gaps between its marks, so its centre is a mean and needn't be a level. Weight in a distant band can pull a mark far out, and the centre too.", "The shares of the highest filled and the lowest empty state are means over any states that are degenerate with them. Those within 0.3 eV can differ, since a flatter band nearby can outweigh that state.", "In reality the 5f states of Th are much changed by spin–orbit coupling and by correlation, which are left out, so their figures are only a rough guide.", "The rest of the states lies in shells that aren't named, such as most elements' outer s, or in no orbital, as between the atoms. Most metals' empty p shells aren't projected on, so their neighbours' counts and shares take in part of that weight.", "The empty d shell of Cs isn't projected on, so the other atoms' shares take in part of that weight.", "The d shell of Th is wide enough to take in part of the neighbours' states, so its weight in the filled states can be too high.", "The f shell of Th is empty in the free atom, so its count is mixed in from other states, and its weight in the filled states depends much on the projection.", "r²SCAN puts the empty f levels of Th too low, so their share of the lowest empty states can be too high.", "These states are calculated without spin–orbit coupling, which would split Cs 5p, Se 4p, Th 5f and Th 6d.", "The remaining notes are on the crystal's structure and ground state.", "The gap in r²SCAN+rVV10 is typically 20 to 30% too narrow, by our tests."], "values": {"filled_shells": {"Cs 5p": {"electrons_per_atom": 6.0, "centre_eV": -8.0, "lower_mark_eV": -8.1, "upper_mark_eV": -7.8}, "Al 3p": {"electrons_per_atom": 1.7, "centre_eV": null, "lower_mark_eV": null, "upper_mark_eV": -1.9}, "Th 6d": {"electrons_per_atom": 2.2, "centre_eV": null, "lower_mark_eV": null, "upper_mark_eV": -1.3}, "Th 5f": {"electrons_per_atom": 0.6, "centre_eV": -1.42, "lower_mark_eV": -3.3, "upper_mark_eV": -0.6}, "Se 4p": {"electrons_per_atom": 4.7, "centre_eV": -1.97, "lower_mark_eV": -3.9, "upper_mark_eV": -0.7}}, "shares_within_0.3_eV_of_the_valence_band_top_percent": {"Se 4p": 92, "Th 5f": 3, "Th 6d": 3, "the rest": 2}, "shares_within_0.3_eV_of_the_conduction_band_bottom_percent": {"Th 6d": 55, "Th 5f": 23, "Se 4p": 7, "Al 3p": 2, "the rest": 12}, "shares_of_the_highest_filled_state_percent": {"Se 4p": 94, "Th 6d": 4, "the rest": 2}, "shares_of_the_lowest_empty_state_percent": {"Th 6d": 68, "Se 4p": 8, "Th 5f": 6, "Al 3p": 2, "the rest": 16}}, "structure": {"cell": {"a": 6.768, "b": 6.989, "c": 9.749, "beta": 109.74}, "sites": [["Cs", "2e", 0.2497, 0.25, 0.4435], ["Al", "2e", 0.717, 0.25, 0.8308], ["Th", "2e", 0.2678, 0.25, 0.9481], ["Se", "2e", 0.9137, 0.25, 0.674], ["Se", "2e", 0.9378, 0.25, 0.0775], ["Se", "4f", 0.4771, 0.5099, 0.7977]], "relaxed_in": "r²SCAN+rVV10", "starting_structure": "a calculated one from the Alexandria database"}, "ground_state": {"method": "r²SCAN+rVV10", "program": "our DFT code", "energy_above_hull_meV_per_atom": 23, "magnetic_order": "none"}, "notes_on_the_results": {"notes": ["Part of Al 3p lies far down, among the s bands, which pull its lower mark down to −12.2 eV, and can pull its centre too, which comes out at −5.80 eV, so neither is given as a value.", "Part of Th 6d lies far down, among the s bands, which pull its lower mark down to −11.4 eV, and can pull its centre too, which comes out at −3.33 eV, so neither is given as a value.", "The highest energy at which Cs 5p holds most of the states is −7.87 eV, and the next band begins 2.55 eV above that."]}, "run_times": {"this_property": ["Our DFT code, r²SCAN+rVV10 single point with density of states (14 atoms, 48 k-points, 432-point k-mesh for the density of states): 1.7 min on 16 vCPUs (Intel Xeon)."]}}